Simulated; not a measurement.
{"formula": "WMo2Ga8", "space_group": "C2/m", "property": "relaxed structure and formation energy", "method": {"name": "r²SCAN", "program": "dft", "known_error": "On alloys and other crystals with few anions or none in our tests, it missed measured formation enthalpies by 0.05 eV per atom and volumes by 1.5% on average. Its competing phases and elements may have used any of our builds. Put on one zero, their energies agreed within 0.13 meV per atom in nine of ten, but about one magnetic run in fifty ended in another state."}, "notes": ["A learned potential took the relaxation's first steps, and DFT finished it. No distortion of lower symmetry was looked for, except any that an order of spins or orbitals brings, so the crystal may be unstable against one.", "The values with spin–orbit coupling rest on a further run, with no atom moved. All the others leave it out.", "The hull is built from a list of measured and predicted phases of these elements, in the same method. Most of those were relaxed by a learned potential and then loosely by DFT, which in a few left the potential's cell as it was.", "In our tests the cohesive energies of 22 transition metals missed by 0.4 eV per atom on average, and a compound carries its elements' errors in proportion.", "The states at the Fermi level are averaged over about 0.1 eV.", "A label such as Ga1 counts that element's sites, in the structure's order.", "The formation energy is relative to bcc W, bcc Mo and α-Ga.", "Our list of phases has no other structure of this formula, so none was compared."], "structure": {"cell": {"a": 9.212, "b": 3.624, "c": 10.041, "beta": 99.3}, "sites": [["W", "2a", 0, 0, 0], ["Mo", "4i", 0.0952, 0, 0.6598], ["Ga", "4i", 0.1852, 0, 0.2791], ["Ga", "4i", 0.2726, 0, 0.9114], ["Ga", "4i", 0.3681, 0, 0.5416], ["Ga", "4i", 0.462, 0, 0.1792]], "relaxed_in": "r²SCAN", "before_relaxation": {"source": "a calculated one from the Open Quantum Materials Database", "space_group": "C2/m", "cell": {"a": 9.292, "b": 3.649, "c": 10.116, "beta": 99.5}, "sites": [["W", "2a", 0, 0, 0], ["Mo", "4i", 0.0949, 0, 0.6588], ["Ga", "4i", 0.1849, 0, 0.2779], ["Ga", "4i", 0.2731, 0, 0.9111], ["Ga", "4i", 0.3677, 0, 0.5419], ["Ga", "4i", 0.4604, 0, 0.1793]]}}, "values": {"formation_energy_eV_per_atom": -0.075, "energy_above_hull_meV_per_atom": 84, "cohesive_energy_eV_per_atom": 3.89, "band_gap_eV": 0.0, "states_at_fermi_level_per_eV_per_atom": 0.06, "unenhanced_sommerfeld_coefficient_mJ_per_K2_per_mol_of_atoms": 0.15, "density_g_per_cm3": 9.37, "volume_Å3_per_atom": 15.03, "magnetic_order": "none", "formation_energy_with_spin_orbit_eV_per_atom": -0.069, "band_gap_with_spin_orbit_eV": 0.0, "states_at_fermi_level_with_spin_orbit_per_eV_per_atom": 0.06, "dimensions_of_bonding": 3, "is_polar": false, "nearest_neighbours_Å": {"Mo–Ga": 2.54, "Ga–Ga": 2.62, "W–Ga": 2.62}, "neighbours": {"W": "12 Ga (4 at 2.62, 6 at 2.80 and 2 at 3.04 Å) [cuboctahedron]", "Mo": "11 Ga at 2.54 to 2.95 Å", "Ga1": "8 Ga at 2.66 to 2.89 Å, 3 Mo (2 at 2.71 and 1 at 2.75 Å) and 1 W at 3.04 Å [cuboctahedron]", "Ga2": "8 Ga at 2.62 to 2.96 Å, 1 Mo at 2.78 Å and 3 W at 2.80 Å [cuboctahedron]", "Ga3": "7 Ga at 2.66 to 2.98 Å and 5 Mo (2 at 2.78, 2 at 2.87 and 1 at 2.95 Å) [cuboctahedron]", "Ga4": "2 Mo at 2.54 Å, 2 W at 2.62 Å and 8 Ga at 2.74 to 2.98 Å [cuboctahedron]"}, "shortest_distances_of_other_pairs_Å": {"Mo–Mo": 3.4, "W–W": 3.62, "W–Mo": 3.66}, "lowest_mixture_of_other_formulas": [{"formula": "MoGa4", "space_group": "Im-3m", "share_of_atoms": 0.909, "formation_energy_eV_per_atom": -0.175, "structure_is_by_analogy": true}, {"formula": "W", "share_of_atoms": 0.091}], "energy_above_that_mixture_meV_per_atom": 84}, "notes_on_the_results": {"notes": ["No moments survive from a start with parallel spins.", "It has no gap, as the valence and conduction bands overlap, by at least 0.30 eV.", "With spin–orbit coupling it has no gap, as the valence and conduction bands overlap by at least 0.27 eV. Without it there is none, as they overlap by at least 0.30 eV. The two overlaps come from different k-points, so a change in them needn't all be the coupling's."]}, "run_times": {"relaxation_and_ground_state": ["The learned potential PET-MAD, first guess at the structure, which DFT may not use (11 atoms): 13 s on 4 vCPUs (Intel Xeon).", "r²SCAN single point, 2 runs (11 atoms): 12 s (200 k-points, light settings) and 23 s (80 k-points, spin-polarised) on 4 vCPUs (Intel Xeon).", "r²SCAN single point, 2 runs (11 atoms): 8 s (540 k-points) and 10 s (200 k-points, spin-polarised, light settings) on 16 vCPUs (Intel Xeon).", "r²SCAN relaxation (11 atoms, 240 k-points, 7 steps): 13 s on 16 vCPUs (Intel Xeon).", "r²SCAN single point with band energies, 3 runs (11 atoms, 300 k-points): from 11 s (bands at 35 k-points) to 44 s (bands at 1,235 k-points) on 16 vCPUs (Intel Xeon), summing to 73 s.", "r²SCAN single point with band energies (11 atoms, 300 k-points, bands at 11 k-points): 15 s on 4 vCPUs (AMD EPYC).", "r²SCAN single point with density of states (11 atoms, 128 k-points, 1,024-point k-mesh for the density of states): 18 s on 16 vCPUs (Intel Xeon).", "r²SCAN+SOC single point with density of states (11 atoms, 128 k-points, 1,024-point k-mesh for the density of states): 38 s on 16 vCPUs (Intel Xeon).", "r²SCAN+SOC single point with band energies (11 atoms, 128 k-points, bands at 13 k-points): 12 s on 16 vCPUs (Intel Xeon).", "Together these used 50 vCPU-minutes."]}}